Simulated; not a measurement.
{"formula": "CsBiN", "space_group": "C2/m", "property": "relaxed structure and formation energy", "method": {"name": "r²SCAN+rVV10", "program": "our DFT code"}, "notes": ["The hull is built from a list of measured and predicted phases of these elements, in the same method. Most of those were relaxed by a learned potential and then loosely by DFT, which in a few left the potential's cell as it was.", "Without spin–orbit coupling, which lowers free atoms of Tl, Pb, Bi and Po, the cohesive energy is too high.", "The states at the Fermi level are averaged over about 0.1 eV.", "The formation energy is relative to bcc Cs, rhombohedral Bi and N₂ molecules.", "Our list of phases has no other structure of this formula, so none was compared."], "caution": "Some of these results are doubtful; see the notes after them.", "values": {"formation_energy_eV_per_atom": -0.347, "energy_above_hull_meV_per_atom": 29, "cohesive_energy_eV_per_atom": 3.05, "band_gap_eV": 0.0, "states_at_fermi_level_per_eV_per_atom": 0.34, "unenhanced_sommerfeld_coefficient_mJ_per_K2_per_mol_of_atoms": 0.81, "density_g_per_cm3": 5.71, "volume_Å3_per_atom": 34.51, "magnetic_order": "none", "formation_energy_with_spin_orbit_eV_per_atom": -0.366, "band_gap_with_spin_orbit_eV": 0.0, "states_at_fermi_level_with_spin_orbit_per_eV_per_atom": 0.35, "dimensions_of_bonding": 3, "is_polar": false, "nearest_neighbours_Å": {"N–N": 1.12, "Cs–N": 3.17, "Bi–Bi": 3.21}, "neighbours": {"Cs": "5 N (1 at 3.17, 2 at 3.38 and 2 at 3.56 Å), 6 Bi at 3.88 to 4.13 Å and 1 Cs at 4.10 Å", "Bi": "3 Bi (2 at 3.21 and 1 at 3.22 Å) and 6 Cs at 3.88 to 4.13 Å", "N": "1 N at 1.12 Å and 5 Cs (1 at 3.17, 2 at 3.38 and 2 at 3.56 Å)"}, "lowest_mixture_of_other_formulas": [{"formula": "CsBi", "space_group": "P2_1/c", "share_of_atoms": 0.667, "formation_energy_eV_per_atom": -0.541, "structure_is_from": "the Materials Project"}, {"formula": "N2", "space_group": "P4_2/mnm", "share_of_atoms": 0.333, "formation_energy_eV_per_atom": -0.047, "structure_is_from": "the Materials Project"}], "energy_above_that_mixture_meV_per_atom": 29}, "structure": {"cell": {"a": 9.63, "b": 5.491, "c": 8.312, "beta": 109.54}, "sites": [["Cs", "4i", 0.0896, 0, 0.3085], ["Bi", "4i", 0.3274, 0, 0.9765], ["N", "4i", 0.4388, 0, 0.4675]], "relaxed_in": "r²SCAN+rVV10", "before_relaxation": {"source": "a calculated one from the Alexandria database", "space_group": "C2/m", "cell": {"a": 9.491, "b": 5.442, "c": 9.919, "beta": 106.72}, "sites": [["Cs", "4i", 0.0852, 0, 0.279], ["Bi", "4i", 0.3307, 0, 0.99], ["N", "4i", 0.4373, 0, 0.4752]]}}, "notes_on_the_results": {"notes": ["DFT reaches this structure both by itself and after a learned potential has taken the relaxation's first steps. No distortion of lower symmetry was looked for, except any that an order of spins or orbitals brings, so the crystal may be unstable against one.", "The values with spin–orbit coupling rest on a further run, with no atom moved. All the others leave it out. In our tests on six compounds, our DFT code and VASP differed by 0.01 eV per atom on average in the coupling's effect on the formation energy. The coupling's change in the states at the Fermi level is only rough, above all near a band's edge, since its tetrahedra aren't corrected for the bands' curvature. The states vary steeply with energy near the Fermi level, so their average can be far from the density at that level itself.", "The crystal's relaxation moved far from the starting structure.", "No moments survive from a start with parallel spins."], "on_the_method": {"known_error": "On compounds with a large volume per atom in our tests, it missed measured formation enthalpies by 0.06 eV per atom and volumes by 1.7% on average. Its competing phases and elements may have used any of our builds. Put on one zero, their energies agreed within 0.13 meV per atom in nine of ten, but about one magnetic run in fifty ended in another state."}}, "run_times": {"relaxation_and_ground_state": ["The learned potential PET-MAD, first guess at the structure, which DFT may not use (6 atoms): 12 s on 4 vCPUs (Intel Xeon).", "Our DFT code, r²SCAN+rVV10 single point, 3 runs (6 atoms): from 6 s (48 k-points, spin-polarised) to 11 s (192 k-points, light settings) on 4 vCPUs, summing to 23 s.", "Our DFT code, r²SCAN+rVV10 single point, 2 runs (6 atoms): 8 s (450 k-points) and 8 s (192 k-points, spin-polarised, light settings) on 16 vCPUs (Intel Xeon).", "Our DFT code, r²SCAN+rVV10 relaxation, 5 runs (6 atoms): from 4 s (75 k-points, spin-polarised, 3 steps) to 17 s (64 k-points, spin-polarised, 8 steps) on 16 vCPUs, summing to 47 s.", "Our DFT code, r²SCAN+rVV10 single point with band energies (6 atoms, 240 k-points, bands at 297 k-points): 5 s on 16 vCPUs (AMD EPYC).", "Our DFT code, r²SCAN+rVV10 single point with density of states (6 atoms, 98 k-points, 784-point k-mesh for the density of states): 6 s on 16 vCPUs (AMD EPYC).", "Our DFT code, r²SCAN+rVV10+SOC single point with density of states (6 atoms, 98 k-points, 784-point k-mesh for the density of states): 19 s on 16 vCPUs (Intel Xeon).", "Together these used 27 vCPU-minutes."]}}